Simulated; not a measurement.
{"formula": "Ba2LaTaO6", "space_group": "C2/m", "property": "point defect", "of": {"defect": "K on Ba's site"}, "method": {"name": "r²SCAN supercell at one k-point, searched from several starting structures in PBEsol, corrected for its size, and set against HSE06's band edges", "program": "VASP 6.6.1, with our DFT code for the band edges and the permittivity, and pydefect 0.10.1 for the correction", "known_error": "Twenty-four acceptors' levels were 0.26 eV from measured ones on average, and mostly too deep, and localised holes were up to 0.8 eV too deep; formation energies were 0.5 eV off for Schottky and Frenkel pairs, nearly all in halides, and a like calculation of neutral oxygen vacancies was 0.8 eV off."}, "notes": ["Charges from +1 to −1 were calculated, in a supercell of 60 atoms whose images lie 10.5 Å apart. There, at one mean-value k-point, away from Γ, VASP relaxed ten defect structures with PBEsol, and then, with r²SCAN, the best at each charge that the defect held. A relaxation stops, often at its first step in the second functional, once it is predicted to gain under 4 meV more in the first or 8 meV in the second, and that gain is counted. One that runs out of steps may have up to 50 meV left. The size correction (after Kumagai and Oba) uses a static permittivity of 30 to 48 by axis.", "The remaining notes are on the crystal's structure and ground state.", "In a wide-gap oxide of Ti, V, Nb, Ta, Mo or W, the gap in r²SCAN is typically 0 to 15% below the measured edge of absorption, by our tests."], "values": {"host_band_gap_eV": 5.1, "stable_charges": [1, 0, -1], "transition_levels": [{"charges": "+1/0", "above_valence_band_eV": 0.81, "below_conduction_band_eV": 4.29}, {"charges": "0/-1", "above_valence_band_eV": 0.91, "below_conduction_band_eV": 4.19, "kind": "hole localised at the defect"}], "formation_energy_with_fermi_level_at_valence_band_top_eV": {"+1": 0.4, "0": 1.21, "-1": 2.12}, "formation_energy_with_fermi_level_in_mid_gap_eV": -0.43, "growth_for_these_energies": {"favours_the_defect": "most", "chemical_potentials_from_elements_at_0_K_eV": {"K": -1.73, "Ba": -4.76}, "in_equilibrium_with": ["O₂ gas at 1000 K and 1 bar", "solid K₃TaO₄ (structure by analogy)", "solid KLa₂TaO₆ (structure by analogy)"]}, "unpaired_electrons": {"+1": 0, "0": 1, "-1": 0}, "capture_of_a_carrier": {"charge_before": 0, "captures": "electron", "zero_phonon_line_eV": 4.19, "relaxation_energy_eV": 1.4, "mean_phonon_energy_meV": 52, "huang_rhys_factor": 26.9, "classical_barrier_to_nonradiative_capture_eV": 1.39, "emission_peak_if_radiative_eV": 2.79, "emission_width_at_300_K_eV": 0.73}}, "structure": {"cell": {"a": 10.533, "b": 6.094, "c": 6.169, "beta": 125.14}, "sites": [["Ba", "4i", 0.2479, 0, 0.7412], ["La", "2a", 0, 0, 0], ["Ta", "2d", 0, 0.5, 0.5], ["O", "4i", 0.2738, 0, 0.2023], ["O", "8j", 0.0394, 0.269, 0.3145]], "relaxed_in": "r²SCAN", "starting_structure": "a calculated one from the Materials Project"}, "ground_state": {"method": "r²SCAN", "program": "our DFT code", "energy_above_hull_meV_per_atom": 0, "magnetic_order": "none"}, "notes_on_the_results": {"notes": ["Aligned by the mean electrostatic potential, HSE06's valence-band top lies 0.72 eV below r²SCAN's, and its conduction-band bottom 0.24 eV above r²SCAN's, whose gap is 4.14 eV with the supercell's settings. These values leave out spin–orbit coupling, which hardly changes the ground state's gap. Unless it is said below, a deep level stays put while those edges move, so its depth changes by that edge's shift.", "At the level (0/−1) the hole is localised on a pair of O that were 2.79 Å apart. Its energy is taken from the orbital that it empties, in the distorted cell with that orbital filled, since r²SCAN would spread it out, and moves with the valence-band top from r²SCAN to HSE06.", "At a charge of −1, it has 11 O at 2.82 to 3.42 Å, where Ba had 11 O at 2.70 to 3.38 Å. At a charge of +1, it has 10 O at 2.66 to 3.39 Å, where Ba had 9 O at 2.70 to 3.28 Å (of which 1 O is now 3.34 Å away), and lies 0.3 Å off the site, and one O atom has moved 1.0 Å towards the defect's site, and two O have formed a bond of 1.50 Å. At a charge of 0 the defect has the localised hole. It is shared by two O, which close from 2.79 to 2.31 Å and hold 42% of its orbital each.", "At a charge of 0 the defect can capture an electron from the conduction-band bottom, which frees 4.19 eV. The atoms then move, by 4.1 amu^½ Å in mass-weighted distance, and give 1.40 eV to phonons, so the emission peaks at 2.79 eV. Of that relaxation, 0.34 eV is the correction for the cell's size, mostly for the ions' polarisation beyond it. The motion and its forces are only those within the cell. By the forces that set off that motion, the phonons' mean energy is 52 meV, and so the Huang–Rhys factor is 27. That makes the band 0.63 eV wide at half its height in the cold, and 0.73 eV at 300 K. The two states' parabolas cross 1.4 eV up, which is the classical barrier to capture without light. Any error in HSE06's gap passes into these energies. Stiff modes rule the phonons' mean energy, so the Huang–Rhys factor is a lower bound. In our tests in GaN, this method's emission peaks were 0.15 to 0.9 eV too low.", "By this method a hole also traps itself in the perfect crystal, by 0.68 eV, so no more than the rest of its depth binds it to the defect.", "O₂ is taken as no richer than at 1000 K and 1 bar, and all else is at 0 K. With the Fermi level less than 2.98 eV below the conduction-band bottom its energy is below zero, so it would form until it had pushed the Fermi level back.", "By this method, the last hole at a charge of +1 is bound hardly more deeply, if at all, than one that traps itself in the perfect crystal, which gains 0.68 eV with its self-interaction avoided. So it may belong or pass to the host, and that charge may not be stable. The charge 0 is stable by only 0.05 eV, which is within this method's error, so it may not be stable at all. This K has no valence electron left to give once the defect's charge is −1, so at +1 the further holes are on the host's atoms. Only the nearest neighbours are listed, so longer bonds may be left out. In such a compound of Ta, HSE06's gap may be too wide as well as too narrow, and the levels' depths err with it. The edges' error also passes into the formation energies of charged states, and of those with a shallow or localised carrier."]}, "run_times": {"this_property": ["Our DFT code, r²SCAN single point (10 atoms, 60 k-points): 7 s on 4 vCPUs (AMD EPYC).", "Our DFT code, HSE06 single point with band energies (10 atoms, 3×3×3 k-mesh, bands at 8 k-points): 31 s on 16 vCPUs (AMD EPYC).", "Our DFT code, r²SCAN single point with band energies (10 atoms, 5×5×5 k-mesh, bands at 4 k-points): 15 s on 4 vCPUs (Intel Xeon).", "Our DFT code, r²SCAN DFPT Γ-point phonons, permittivity and Born charges with their ground state (10 atoms, 60 k-points, further k-points of its own for the field's response): 18 s on 16 vCPUs (AMD EPYC).", "pydefect, finite-size charge corrections, 20 runs: 2 to 3 s each on 4 vCPUs (Intel Xeon), summing to 41 s.", "Its runs, timed or not, include those on the perfect crystal, and any on an element, but not those behind its hull of competing phases."]}}